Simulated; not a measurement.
{"formula": "TiCoRhGe", "space_group": "F-43m", "property": "magnetic ground state among collinear orders", "method": {"name": "r²SCAN", "program": "dft", "known_error": "On metals of V to Ni other than oxides and halides in our tests, it told rightly whether a magnet has a net moment or is an antiferromagnet in 82 of 96, made strong magnets' net moments 14% too large on average, and gave moments to 13 of 22 that have no magnetic order. Its competing phases and elements may have used any of our builds. Put on one zero, their energies agreed within 0.13 meV per atom in nine of ten, but about one magnetic run in fifty ended in another state."}, "notes": ["The moments are spins alone, and a site's is that within a sphere whose radius is about 0.4 of its atom's shortest bond.", "The polarisation is averaged over about 0.1 eV.", "r²SCAN puts the magnetic metals Cr, Fe and Co too low in energy beside many of their compounds, so one that has been made can seem unstable, most of all where that element is among its competing phases.", "r²SCAN can give a metal moments that are too large, or that the real one lacks, and can choose the wrong order."], "caution": "Some of these results are doubtful; see the notes after them.", "structure": {"cell": {"a": 5.991}, "sites": [["Ti", "4a", 0, 0, 0], ["Co", "4c", 0.25, 0.25, 0.25], ["Rh", "4d", 0.75, 0.75, 0.75], ["Ge", "4b", 0.5, 0.5, 0.5]], "relaxed_in": "r²SCAN", "starting_structure": "a calculated one from the Alexandria database"}, "values": {"magnetic_order": "ferromagnetic", "kind_of_order_is_decided_in_this_method": true, "net_moment_μB_per_formula_unit": 2.0, "magnetisation_T": 0.43, "site_moments_μB": {"Ti": 0.07, "Co": 1.62, "Rh": 0.33, "Ge": 0.05}, "spin_polarisation_at_fermi_level_percent": 100, "whole_band_gap_of_the_insulating_spin_eV": 0.91, "list_of_orders": [{"order": "parallel spins", "energy_meV_per_magnetic_atom": 0}, {"order": "spins opposed in half of the Co–Co pairs at 4.24 Å", "energy_meV_per_magnetic_atom": 33}, {"order": "spins opposed in 2/3 of the Co–Co pairs at 4.24 Å", "energy_meV_per_magnetic_atom": 41}]}, "ground_state": {"method": "r²SCAN", "program": "dft", "energy_above_hull_meV_per_atom": 34}, "notes_on_the_results": {"notes": ["By their coarse meshes of k-points, the list's energies can be several meV off.", "The crystal's relaxation moved far from the starting structure.", "The crystal's relaxation began in space group I-4m2 with 4 atoms in the primitive cell, and ended within 0.03 Å of the higher symmetry of space group F-43m.", "This is the lowest state found from 13 collinear starts. The list's distances and energies, per Co, are from rougher runs with fewer k-points, on one structure close to the final one. With the two compared states relaxed and with the full k-points, the best other state lies 33 meV per Co higher.", "It is a half-metal, with its gap in the minority spin."]}}